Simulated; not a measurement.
{"formula": "LuAlO3", "space_group": "I4/mcm", "property": "Seebeck coefficient against doping and temperature", "of": {"carriers": "holes"}, "method": {"name": "Boltzmann equation at a constant relaxation time, on r²SCAN's bands with spin–orbit coupling", "program": "The DFT code and BoltzTraP2 26.3.1", "known_error": "In our only tests with gaps over 1 eV in r²SCAN, on three oxides and TiCoSb, whose gaps reach 2.2 eV, it fell short of all 14 measured coefficients, typically by a third."}, "notes": ["r²SCAN puts lutetium's filled 4f level too high, which may make the holes too heavy. In our tests on 66 wide-gap oxides of Lu, their conductivity mass in r²SCAN was typically 1.5 times that on HSE06's bands, and in 20 it was over twice that.", "BoltzTraP2 interpolated the bands from 156 k-points that symmetry leaves distinct, and misses further points near the edges by about 1 meV.", "Each mass is that of one parabolic band with as many holes and the same conductivity or Seebeck coefficient.", "The values without an axis are for grains of all orientations side by side.", "While one sign of carrier conducts, the coefficient depends on how the relaxation time changes with energy, and not on its length. The second set of values has scattering in proportion to the density of states, which in doped crystals missed measurements by more, nearly always falling short, and sometimes had the wrong sign.", "Doping only moves the Fermi level in the static crystal's bands, which is crude at 10²¹ per cm³. Phonon drag and polarons are left out, and whether the crystal can be so doped or so heated isn't calculated.", "The remaining notes are on the crystal's structure and ground state.", "The gap in r²SCAN is typically 20 to 30% too narrow, by our tests."], "caution": "Some of these results are doubtful; see the notes after them.", "structure": {"cell": {"a": 5.162, "c": 7.357}, "sites": [["Lu", "4b", 0, 0.5, 0.25], ["Al", "4c", 0, 0, 0], ["O", "4a", 0, 0, 0.25], ["O", "8h", 0.1855, 0.6855, 0]], "relaxed_in": "r²SCAN", "starting_structure": "a guess, made by putting other elements into another crystal's structure, and relaxing or resizing it with learned potentials"}, "values": {"net_doping_per_cm3": [1e+18, 1e+19, 1e+20, 1e+21], "seebeck_coefficient_microvolt_per_K": {"300 K": [796, 597, 400, 207], "600 K": [874, 676, 478, 281], "900 K": [913, 715, 516, 318]}, "seebeck_coefficient_with_scattering_by_density_of_states_microvolt_per_K": {"300 K": [744, 546, 350, 166], "600 K": [826, 628, 430, 235], "900 K": [873, 674, 476, 280]}, "seebeck_coefficient_by_axis_microvolt_per_K": {"a": {"300 K": [797, 599, 401, 210], "600 K": [880, 682, 484, 287], "900 K": [918, 720, 522, 324]}, "c": {"300 K": [794, 595, 397, 202], "600 K": [865, 666, 468, 271], "900 K": [903, 705, 506, 309]}}, "conductivity_over_relaxation_time_1e18_per_ohm_m_s": {"300 K": [0.0079, 0.079, 0.79, 8.1], "600 K": [0.008, 0.08, 0.8, 8.0], "900 K": [0.0074, 0.074, 0.74, 7.3]}, "conductivity_over_relaxation_time_by_axis_1e18_per_ohm_m_s": {"a": {"300 K": [0.0072, 0.072, 0.72, 7.3], "600 K": [0.0075, 0.075, 0.75, 7.5], "900 K": [0.0071, 0.071, 0.71, 7.1]}, "c": {"300 K": [0.0094, 0.094, 0.94, 9.7], "600 K": [0.009, 0.09, 0.9, 8.9], "900 K": [0.0079, 0.079, 0.79, 7.8]}}, "fermi_level_below_the_valence_band_top_eV": {"300 K": [-0.17, -0.11, -0.05, 0.02], "600 K": [-0.4, -0.28, -0.16, -0.03], "900 K": [-0.64, -0.47, -0.29, -0.1]}, "conductivity_mass_in_electron_masses": {"300 K": [3.6, 3.6, 3.6, 3.5], "600 K": [3.5, 3.5, 3.5, 3.5], "900 K": [3.8, 3.8, 3.8, 3.8]}, "seebeck_mass_in_electron_masses": {"300 K": [10, 10, 10, 10], "600 K": [9.5, 9.6, 9.6, 9.4], "900 K": [8.6, 8.6, 8.6, 8.5]}, "highest_power_factor_over_relaxation_time_1e10_W_per_m_K2_s": {"300 K": 35, "600 K": 63, "900 K": 74}, "doping_at_that_power_factor_per_cm3": {"300 K": 1e+21, "600 K": 1e+21, "900 K": 1e+21}, "seebeck_coefficient_at_that_power_factor_microvolt_per_K": {"300 K": 207, "600 K": 281, "900 K": 318}, "gap_of_these_bands_eV": 4.51}, "ground_state": {"method": "r²SCAN", "program": "dft", "energy_above_hull_meV_per_atom": 100, "magnetic_order": "none"}, "notes_on_the_results": {"notes": ["The bands have a gap of 4.51 eV, against a gap of 4.55 eV without spin–orbit coupling.", "Within 0.3 eV of their top, the valence bands have maxima at Γ (one valley, shared by 3 bands), at Γ (one valley, 0.05 eV lower), at a point near k = (0.1, 0.1, 1) (one valley, 0.15 eV lower) and at the zone-boundary point k = (0, 0, 1) (one valley, 0.21 eV lower). Here k is in the reciprocal axes of the conventional cell. Valleys with a barrier of under 15 meV between them count as one.", "The highest power factor is sought among the dopings of 10¹⁷ to 10²¹ per cm³ that give the coefficient the carriers' own sign, and leave the Fermi level within 0.5 eV of the gap. At 300, 600 and 900 K it is still rising at one of those limits.", "The remaining notes are on the crystal's structure and ground state.", "Another structure of this formula, one from the Materials Project in space group Pnma, lies 92 meV per atom below the crystal."]}, "run_times": {"this_property": ["r²SCAN+SOC single point with band energies, 2 runs (10 atoms, 5×5×5 k-mesh): 7 s (bands at 40 k-points) and 22 s (bands at 121 k-points) on 16 vCPUs (Intel Xeon).", "r²SCAN+SOC single point with band energies (10 atoms, 5×5×5 k-mesh, bands at 19 k-points): 21 s on 4 vCPUs (Intel Xeon).", "BoltzTraP2, band interpolation and Boltzmann transport (10 atoms, 10 bands, 156 irreducible k-points): 9 s on 4 vCPUs (AMD EPYC).", "BoltzTraP2, band interpolation and search for valleys (10 atoms, 10 bands, 156 irreducible k-points): 5 s on 4 vCPUs (AMD EPYC).", "Together these used 10 vCPU-minutes."]}}